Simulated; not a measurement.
{"formula": "Ag2CdSnSe2S2", "space_group": "Fmm2", "property": "point defect", "of": {"defect": "F on S's site"}, "method": {"name": "DD-RSH-CAM supercell at one k-point, with the atoms held where r²SCAN+rVV10 left them after a search in PBEsol, and corrected for its size", "program": "VASP 6.6.1, with our DFT code for the band gap and the permittivities, and pydefect 0.10.1 for the correction", "known_error": "Seventeen donors' levels were 0.19 eV from measured ones on average, but the six deeper than 0.1 eV were 0.4 off and the worst 1.7."}, "notes": ["Those differ slightly, which adds to the error of any difference between the runs, and can by itself fail a check.", "Charges from +1 to −1 were calculated, in a supercell of 48 atoms whose images lie 11.1 Å apart. There, at one mean-value k-point, away from Γ, VASP relaxed eleven defect structures with PBEsol, and then, with r²SCAN+rVV10, the best at each charge that the defect held. A relaxation stops, often at its first step in the second functional, once it is predicted to gain under 4 meV more in the first or 8 meV in the second, and that gain is counted. One that runs out of steps may have up to 50 meV left. The size correction (after Kumagai and Oba) uses a static permittivity of 9.5 to 10.8 by axis, from our DFT code's perturbation theory with r²SCAN. That functional gives this crystal a direct gap of only 0.35 eV, so the permittivity is a rough one, from a coarse k-mesh that avoids the points of high symmetry.", "VASP then ran DD-RSH-CAM on three of the defect's structures and on the perfect cell, with the atoms held. Those are the states that were stable in r²SCAN or might become so, and the hybrid hasn't tested any other charge. The valence-band top is the perfect cell's highest level, moved by r²SCAN's step from its k-point to the true top, and the gap of 1.2 eV is DD-RSH-CAM's by our DFT code. These values leave out spin–orbit coupling, which hardly changes the ground state's gap. DD-RSH-CAM's share of exact exchange falls from 100% at short range to 12% at long range, which is the inverse of the crystal's electronic permittivity, and is half way between at 0.4 Å.", "Only the nearest neighbours are listed, so longer bonds may be left out.", "The remaining notes are on the crystal's structure and ground state.", "r²SCAN+rVV10 puts Cu's and Ag's filled d levels too high, so such a compound's gap is typically 0.6 to 1.1 eV too narrow, and can close."], "values": {"host_band_gap_eV": 1.21, "stable_charges": [1, -1], "transition_levels": [{"charges": "+1/-1", "above_valence_band_eV": 1.09, "below_conduction_band_eV": 0.12}]}, "structure": {"cell": {"a": 8.147, "b": 8.372, "c": 12.096}, "sites": [["Ag", "8b", 0.25, 0.25, 0], ["Cd", "4a", 0, 0, 0.2307], ["Sn", "4a", 0, 0, 0.7364], ["Se", "8c", 0, 0.2445, 0.8604], ["S", "8d", 0.2376, 0, 0.6143]], "relaxed_in": "r²SCAN+rVV10", "starting_structure": "a calculated one from the Open Quantum Materials Database"}, "ground_state": {"method": "r²SCAN+rVV10", "program": "our DFT code", "energy_above_hull_meV_per_atom": 24, "magnetic_order": "none"}, "notes_on_the_results": {"notes": ["As the Fermi level rises through the gap, the defect's charge goes from +1 to −1. (+1/−1) lies 1.09 eV above the valence-band top and 0.12 eV below the conduction-band bottom. It takes more than one electron at once (negative U), and there the charge 0 lies 0.10 eV higher by a hydrogen-like estimate.", "Counting from the valence-band top, the study from r²SCAN+rVV10's energies, in HSE06's gap of 0.9 eV, has (+1/−1) at 0.70 eV. That puts (+1/−1) 0.20 eV below HSE06's conduction-band bottom.", "At a charge of +1, it has 1 Sn at 2.04 Å and 1 Cd at 2.47 Å, where S had 1 Sn at 2.43 Å, 2 Ag at 2.51 Å and 1 Cd at 2.56 Å (of which 2 Ag are now 3.37 to 3.42 Å away), and lies 0.6 Å off the site. At a charge of −1, it has 1 Cd at 2.16 Å and 2 Ag at 2.37 Å, where S had 1 Sn at 2.43 Å, 2 Ag at 2.51 Å and 1 Cd at 2.56 Å (of which 1 Sn is now 3.09 Å away), and lies 1.2 Å off the site, and one Sn atom has moved 0.7 Å towards the defect's site."]}, "run_times": {"this_property": ["Our DFT code, r²SCAN DFPT permittivity and Born charges with their ground state (8 atoms, 180 k-points, further k-points of its own for the field's response): 62 s on 16 vCPUs (AMD EPYC).", "Our DFT code, RPA@r²SCAN dielectric matrix at one q-point with its ground state (8 atoms, 4 k-points, 860 empty bands, 150 eV screening cutoff): 32 s on 16 vCPUs (AMD EPYC).", "Our DFT code, DD-RSH-CAM single point (8 atoms, 75 k-points): 71 s on 16 vCPUs (AMD EPYC).", "Our DFT code, DD-RSH-CAM's screened stand-in single point with band energies (8 atoms, 75 k-points, bands at 1 k-point): 90 s on 16 vCPUs (AMD EPYC).", "Our DFT code, r²SCAN single point, 2 runs (8 atoms): 11 s (45 k-points) and 28 s (180 k-points) on 4 vCPUs (AMD EPYC).", "Our DFT code, r²SCAN single point with band energies, 3 runs (8 atoms, 128 k-points): from 12 s (bands at 4 k-points) to 45 s (bands at 110 k-points) on 4 vCPUs (AMD EPYC), summing to 77 s.", "Our DFT code, HSE06 single point with band energies (8 atoms, 75 k-points, bands at 1 k-point): 93 s on 16 vCPUs (AMD EPYC).", "Our DFT code, HSE06 single point (8 atoms, 75 k-points): 62 s on 16 vCPUs (AMD EPYC).", "Our DFT code, r²SCAN single point with band energies (8 atoms, 5×5×5 k-mesh, bands at 4 k-points): 15 s on 4 vCPUs (AMD EPYC).", "Our DFT code, r²SCAN DFPT permittivity and Born charges with their ground state (8 atoms, 45 k-points): 8.3 min on 4 vCPUs (AMD EPYC).", "Our DFT code, r²SCAN DFPT Γ-point phonons with their ground state (8 atoms, 45 k-points): 12 min on 16 vCPUs (AMD EPYC).", "pydefect, finite-size charge corrections, 13 runs: 2 to 3 s each on 4 vCPUs (AMD EPYC), summing to 28 s.", "Its runs, timed or not, include those on the perfect crystal, and the semilocal search for the defect's structures."]}}